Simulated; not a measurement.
{"material": "amorphous Si₄₇N₄₃O₁₀ at 2.589 g/cm³", "nominal_atomic_percent": {"N": 43.0, "O": 10.0, "Si": 47.0}, "how_its_cells_were_made": "Learned potentials (NEPs) cooled 6 melts of about 100 atoms (starting temperature 4200 to 4600 K) at 7.4 to 32 K/ps, at the stated density. Of several coolings of each, the amorphous one of lowest energy was annealed by the learned potential PET-MAD. The amorphous ones were 4 from NEP89 and 2 from the NEP fitted to PBEsol. VASP, in r²SCAN+rVV10 without spin, then relaxed each glass's atoms at 0 K. Springs hindered gas molecules from forming while it was hot. The density is an input. So fast a quench leaves far more dangling bonds than a real film has, and the composition may really crystallise or unmix.", "cell": "Number 1 of 6. One cell's values scatter about the glass's.", "atoms_in_the_cell": {"N": 42, "O": 10, "Si": 46}, "structure": {"method": "A learned potential's quench, last relaxed in r²SCAN+rVV10 by our DFT code.", "cubic_cell_side_angstrom": 10.938, "positions_angstrom": {"N": [[8.01, 4.15, 2.99], [8.92, 8.05, 1.04], [4.82, 8.27, 1.17], [2.28, 5.99, 6.93], [10.86, 2.23, 9.14], [8.03, 1.99, 9.28], [8.91, 6.67, 9.74], [2.31, 6.92, 9.23], [1.62, 0.51, 10.7], [2.96, 9.19, 7.36], [2.72, 1.35, 8.16], [9.36, 1.73, 2.25], [2.32, 8.82, 0.33], [0.45, 6.6, 0.6], [9.73, 8.25, 7.59], [0.75, 10.7, 8.0], [0.47, 4.05, 5.62], [8.19, 0.04, 0.33], [10.92, 4.15, 2.75], [10.78, 0.2, 4.14], [5.18, 4.27, 2.67], [4.29, 1.56, 3.54], [9.28, 1.95, 6.67], [10.68, 10.19, 1.39], [10.78, 8.94, 10.03], [6.95, 2.73, 0.82], [6.75, 0.45, 2.56], [1.17, 4.06, 0.09], [5.26, 2.1, 9.46], [4.0, 0.1, 1.15], [3.4, 5.86, 0.56], [4.59, 9.96, 9.6], [9.16, 10.85, 8.61], [3.33, 2.81, 1.16], [6.86, 5.82, 1.0], [1.51, 1.03, 2.47], [4.63, 9.95, 3.63], [6.89, 8.5, 2.89], [9.64, 4.44, 0.03], [3.19, 4.02, 9.32], [0.55, 4.83, 8.4], [2.49, 0.35, 5.41]], "O": [[8.43, 6.09, 5.15], [7.09, 4.45, 9.66], [5.03, 5.8, 7.68], [4.84, 5.0, 5.21], [4.67, 7.02, 3.52], [2.67, 3.88, 3.65], [5.51, 6.9, 9.92], [4.53, 3.26, 7.1], [6.97, 4.39, 6.64], [7.1, 7.47, 7.9]], "Si": [[5.36, 4.59, 6.67], [6.7, 4.1, 1.86], [1.34, 1.09, 4.27], [5.57, 7.17, 8.33], [8.66, 7.0, 8.06], [4.99, 6.67, 0.47], [2.89, 4.15, 0.12], [5.16, 8.47, 2.91], [9.76, 3.33, 5.69], [5.03, 0.33, 2.53], [5.81, 10.87, 6.69], [8.17, 5.33, 10.54], [0.02, 3.87, 9.74], [1.25, 1.08, 9.09], [2.27, 10.81, 7.12], [2.09, 7.09, 0.01], [7.83, 0.28, 9.63], [9.58, 10.08, 4.92], [8.46, 5.14, 6.51], [2.25, 5.32, 8.54], [7.77, 5.73, 3.72], [5.4, 5.58, 3.83], [4.16, 0.27, 4.84], [0.61, 5.43, 6.69], [10.07, 7.51, 10.77], [10.34, 9.62, 8.47], [5.58, 0.38, 9.03], [3.9, 2.65, 8.49], [2.59, 1.17, 1.11], [4.58, 9.19, 7.97], [10.91, 7.8, 6.31], [9.45, 3.22, 3.22], [7.78, 10.02, 3.21], [7.8, 7.26, 2.07], [2.01, 7.67, 7.59], [6.77, 2.85, 9.98], [7.82, 1.31, 1.49], [1.12, 3.52, 4.08], [3.88, 3.11, 2.82], [10.75, 0.58, 2.45], [9.43, 1.63, 8.35], [0.06, 4.87, 1.11], [0.92, 9.85, 0.16], [9.02, 9.77, 1.29], [3.95, 9.54, 0.25], [8.2, 0.7, 5.87]]}}, "density": {"method": "It's an input.", "g_per_cm3": 2.59}, "pressure": {"method": "The static pressure at that density, in r²SCAN+rVV10 by our DFT code.", "known_error": "It was within 1.5 GPa of VASP's in 19 films. It depends on the quench, and isn't a prediction of a deposited film's stress.", "gpa": -6.9}, "thermal_conductivity": {"method": "Calculated by the harmonic theory of Allen and Feldman, in r²SCAN+rVV10 without spin, by our plane-wave PAW DFT code. That relaxed the cell's atoms again at its volume, to 0.003 eV/Å, and found its force constants by perturbation theory, at 500 eV and the k-point (¼, ¼, ¼). They were interpolated to 4×4×4 wavevectors, with the long-ranged forces of the Born charges. A mode's diffusivity sums its couplings to the others by the heat flux, and we gave that sum's delta function a Gaussian's standard deviation of 1.6 meV, which is four spacings of the lower half of the modes. The modes have Bose–Einstein statistics, and the structure is frozen at every temperature. Anharmonicity, the long free paths of sound waves, any electrons' heat and a film's interfaces are left out.", "known_error": "It failed its check, and can read far too low. For 17 films of silicon nitride, silicon and carbon at room temperature, it gave a median 0.7 of the measured value, and 0.4 to 1.0 for eight in ten. It told them apart no better than one constant does. Hydrogenated silicon came out at a third of the measured value, and a bulk diamond-like carbon at under a tenth. Three carbon films read 0.8 to 1.5 at room temperature, and 0.4 to 0.9 at 100 K.", "cautions": ["Some of these results are doubtful; see the notes after them."], "at_300_k_w_per_m_k": 1.05, "along_x_y_and_z_at_300_k_w_per_m_k": [1.08, 1.15, 0.914], "by_temperature_w_per_m_k": {"100 K": 0.423, "150 K": 0.657, "200 K": 0.829, "250 K": 0.954, "300 K": 1.05, "400 K": 1.17, "500 K": 1.24, "600 K": 1.28}, "notes_on_the_results": {"cautions": ["In this cell, halving or doubling the Gaussian changes the value at 100 K by 15%."]}}, "dielectric_response": {"method": "Perturbation theory in r²SCAN+rVV10 by our DFT code, on a shifted 2×2×2 mesh, with the ions' part from the harmonic modes at Γ. One soft mode can dominate that part in a cell.", "known_error": "These weren't checked against measurements, and defect levels in a quenched cell's gap can inflate them. In 16 cells the electronic constant was a median 7% above that of a method in VASP, and the static one 11%.", "electronic_dielectric_constant": 4.89, "static_dielectric_constant": 9.01, "mean_born_charges_e": {"N": -2.59, "O": -2.07, "Si": 2.81}}, "run_times": ["r²SCAN+rVV10 relaxation, perturbation theory with a field and Allen–Feldman sums in our DFT code (98 atoms): 630 s on 16 vCPUs (AMD EPYC)."]}